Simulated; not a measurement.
{"formula": "GeSe", "space_group": "Pnma", "property": "the gap in a hybrid whose exact exchange follows the crystal's screening at every distance", "method": {"name": "a range-separated dielectric-dependent hybrid, starting from the crystal as relaxed in r²SCAN+rVV10", "program": "dft", "run_in": "DD-RSH-CAM with spin–orbit coupling", "in_general": "DD-RSH-CAM (Chen et al., 2018, Phys. Rev. Materials 2, 073803) has full exact exchange at short range, and at long range a share 1/ε∞, by r²SCAN. Elements beyond Ni bring spin–orbit coupling, except beside some lanthanides. Zero-point motion is omitted. On 37 semiconductors without O or Cu, at measured cells, its mean error was 0.16 eV, and plain HSE06's 0.22. Many oxides' gaps are 0.5 to 1 eV too wide. The DFT code gives the permittivity, the screening and the levels. Our own scripts fit the range, and find the band edges, taking levels between the k-mesh's points from a like hybrid of shorter range."}, "structure": {"cell": {"a": 10.957, "b": 3.798, "c": 4.547}, "sites": [["Ge", "4c", 0.1242, 0.25, 0.1164], ["Se", "4c", 0.3518, 0.25, 0.9896]], "relaxed_in": "r²SCAN+rVV10", "starting_structure": "a measured one from the Crystallography Open Database"}, "values": {"band_gap_by_DD-RSH-CAM_in_eV": 1.29, "excess_of_the_least_direct_gap_over_the_band_gap_by_DD-RSH-CAM_in_eV": 0, "electronic_permittivity_by_r²SCAN": 12.69, "inverse_range_of_the_screening_in_Å⁻¹": 1.22}, "notes_on_the_results": {"notes": ["The DFT code calculated the crystal as relaxed in r²SCAN+rVV10, with no atom moved, and made its orbitals self-consistent in the dielectric-dependent hybrid DD-RSH-CAM. Here its share of exact exchange falls from 100% at short range to 7.9% at long range, and the rest is PBE's. The share is half way down when two electrons are 0.39 Å apart.", "The share at long range is the inverse of the electronic permittivity, which by perturbation theory in r²SCAN is 12.7, the mean of the principal values 12.1, 12.5 and 13.5.", "The inverse range, μ = 1.22 Å⁻¹, is fitted to the screening, as calculated at 778 wavevectors in the random-phase approximation on r²SCAN's bands.", "Band gap in DD-RSH-CAM, with spin–orbit coupling: 1.29 eV, direct, at Γ. Without the coupling the band gap is 1.31 eV. The change that the coupling makes was found on a coarser k-mesh."]}, "run_times": {"this_calculation": ["r²SCAN DFPT permittivity and Born charges with their ground state (8 atoms, 120 k-points, 288-point k-mesh for the field's response in a reduced basis): 3.1 min on 16 vCPUs (AMD EPYC).", "RPA@r²SCAN dielectric matrix at one q-point with its ground state (8 atoms, 4 k-points, 789 empty bands, 150 eV screening cutoff): 14 s on 16 vCPUs (AMD EPYC).", "DD-RSH-CAM single point, 2 runs (8 atoms): 48 s (50 k-points) and 92 s (108 k-points) on 16 vCPUs (AMD EPYC).", "DD-RSH-CAM's screened stand-in single point with band energies, 2 runs (8 atoms): 3.2 min (50 k-points, bands at 7 k-points) and 4.9 min (108 k-points, bands at 6 k-points) on 16 vCPUs.", "r²SCAN+SOC single point with band energies (8 atoms, 40 k-points, with a search for the band edges over many further k-points): 2.0 min on 16 vCPUs (AMD EPYC).", "DD-RSH-CAM+SOC single point (8 atoms, 50 k-points): 3.3 min on 16 vCPUs (AMD EPYC).", "DD-RSH-CAM's screened stand-in+SOC single point with band energies (8 atoms, 50 k-points, bands at 1 k-point): 8.1 min on 16 vCPUs (AMD EPYC).", "Together these used 7.2 vCPU-hours."]}}